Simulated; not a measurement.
{"film": "amorphous GeS₂", "guest": "Ba", "method": "Plane-wave PAW DFT in our DFT code, at Γ, in fixed periodic cells with one added atom of the guest. Many starts were proposed by a learned potential, and r²SCAN found every structure here, with a cutoff of 330 eV, coarse grids and a held total spin. Energies are single points at those structures, with a free spin and the program's search for lower electronic states, in r²SCAN, r²SCAN+rVV10 and PBEsol at 570 eV, and in HSE06 and DD-PBE0 at 510 eV. (The cutoffs are smooth, and the program's warnings quote their upper ends, 10% higher.) Another method may prefer another site, spin or path than r²SCAN's. DD-PBE0 is PBE0 with 1/ε∞ of exact exchange, here 0.23. A full shell with a wide gap was tested for a magnetic state only in r²SCAN. There is no spin–orbit coupling, and no thermal or zero-point term. A cell's highest filled and lowest empty Kohn–Sham levels are given where they lie at the guest, shifted for its images, which can put them outside the gap.", "cells": "The film is modelled by 6 periodic cells, with no surface, which were chosen from 10 for a low energy and a wide gap. First a learned NEP potential quenched them from the melt at a median rate of about 0.5 K/ps under 0.3 GPa, and the learned PET-MAD-S 1.6 annealed those. r²SCAN, in an earlier build of our DFT code, then aged each by keeping whichever of over 100 local disturbances lowered it, and r²SCAN+rVV10 relaxed it to zero stress. This record uses 2 of them. ", "check_against_measurements": "We found no measured energy of solution or charge level to check these against. In As₂Se₃, cells with Cu, Ag or Au are stablest at −1 at mid-gap, while tracers of all three drift as about +1 in the real glass. In HSE06, +1 lies under 0.1 eV higher (4% of the gap or less). The guest's Bader charge is nearly the same at both, so the glass holds the two further electrons. Ten ions' bonds in silica, two silicate glasses and As₂Se₃ were a mean of 3.7% from those in X-ray absorption, and mostly too long, which missed our mark of 3%. The measured ions have compensating charges nearby, which these lack, and six are in a glass of another composition.", "known_errors": "Cells scatter by a median 0.14 eV, and in 10 trials another seed's first search moved the stablest energy by a mean of 0.15 eV (each about 6% of a typical one), and at worst by 0.65 eV. In cells four times as large, 9 energies at charge +1 moved by a mean of 0.02 eV (about 1%), 16 at +2 by 0.10 eV (2%), and 10 at higher charges by 0.25 eV (5%), and at worst by 0.53 eV. About a tenth of charged sites have a potential that is centred away from the guest, and can be further off. VASP's r²SCAN, at the same structures, differed from 21 energies of solution by a mean of 0.04 eV (1.5%). A search twice as hard found a site over 0.1 eV lower for 16 of 81 charges, and ended that much higher for 3. Real films have rarer and deeper sites, and other defects, than a few small cells do, and their density may differ.", "film_alone": {"atoms_in_a_cell": {"Ge": 34, "S": 68}, "density_g_per_cm3": 2.77, "r²SCAN_permittivity_at_Γ_as_a_median_of_three_cells": {"static": 6.29, "optical": 4.33}, "flaws_summed_over_these_cells": {"Ge with 2 bonds": 3, "Ge with 3 bonds": 2}}, "definitions": "An energy of solution is that of moving one atom from its own crystal (bcc Ba, relaxed in each semilocal method on a dense mesh), or from the vacuum, to the lowest site found in a cell. Any electrons go to or from the middle of that method's gap. A real contact sets another Fermi level, and each eV higher adds the charge × 1 eV, so a negative energy needn't mean that the metal dissolves. A charge is the whole cell's, and needn't be the guest's oxidation state. Its images are corrected by Kumagai and Oba's scheme. Charges from 0 to +2 were tried. A learned potential relaxed over 100 starts in a cell, in its voids and its bonds, and at each charge r²SCAN relaxed the lowest few and some others. The guest replaces no atom, so a slow reaction with the film could end lower. A charge has values only if r²SCAN leaves no loose electron, hole or spin in the film in at least half of the cells, though the film's own bonds may take up or give a pair of electrons. A level under 0 or over the gap lies in a band. Two of the film's atoms count as bonded up to 0.33 Å over their covalent radii's sum, unless both are Si, Ge, B or P and they share two or more N, O or C neighbours. A bond is listed as broken or made only if their distance also changes by over 0.5 Å, and a metal's contacts with metals, Si or Ge aren't listed.", "stablest_charge_at_mid-gap": {"r²SCAN": "0", "r²SCAN+rVV10": "0", "PBEsol": "0", "HSE06": "0", "DD-PBE0": "0"}, "its_mean_energy_of_solution_eV": {"from_its_crystal": {"r²SCAN": -5.11, "r²SCAN+rVV10": -5.32, "PBEsol": -4.73}, "from_the_free_atom": {"r²SCAN": -7.12, "r²SCAN+rVV10": -7.52, "PBEsol": -6.85, "HSE06": -6.54, "DD-PBE0": -6.55}}, "references'_moments_μB": {"an_atom_of_its_crystal": {"r²SCAN": 0.0, "r²SCAN+rVV10": 0.1, "PBEsol": 0.0}}, "methods_agree_on": {"the_stablest_charge": true, "the_sign_from_its_crystal": true, "the_sign_from_the_free_atom": true}, "by_charge": {"0": {"mean_from_its_crystal_eV": {"r²SCAN": -5.11, "r²SCAN+rVV10": -5.32, "PBEsol": -4.73}, "mean_from_the_free_atom_eV": {"r²SCAN": -7.12, "r²SCAN+rVV10": -7.52, "PBEsol": -6.85, "HSE06": -6.54, "DD-PBE0": -6.55}, "r²SCAN_lowest_sites": {"cell 1": {"from_its_crystal_eV": -4.79, "film's_bonds_changed": {"broken": {"Ge–S": 1}}, "neighbours_Å": "S 3.14, S 3.15, S 3.16, S 3.19, S 3.28, S 3.29, S 3.50", "guest's_Bader_charge_e": 1.54, "cell's_moment_μB": 0, "atoms_within_3.6_Å_of_the_guest_xyz": "S 1.41 -2.07 1.90; S 2.51 -1.33 -1.38; S -1.61 0.69 2.63; S 2.20 1.82 1.42; S -1.93 -2.47 0.96; S -0.79 -1.61 -2.76; S 1.13 1.49 -2.95"}, "cell 2": {"from_its_crystal_eV": -5.42, "film's_bonds_changed": {"broken": {"S–S": 1}, "made": {"Ge–S": 1}}, "neighbours_Å": "S 3.06, S 3.28, S 3.34, S 3.41, S 3.49, S 3.50, S 3.50, S 3.54, S 3.63", "guest's_Bader_charge_e": 1.56, "cell's_moment_μB": 0, "atoms_within_3.6_Å_of_the_guest_xyz": "S -1.85 -1.97 -1.44; S 1.36 -2.78 1.10; S -0.21 1.20 -3.11; S -2.72 -0.10 2.05; S 3.44 -0.23 -0.52; S 1.21 3.25 -0.46; S 1.70 -1.91 -2.40; S -2.36 2.58 -0.56"}}}, "+1": {"mean_from_its_crystal_eV": {"r²SCAN": -4.35, "r²SCAN+rVV10": -4.57, "PBEsol": -3.93}, "mean_from_the_free_atom_eV": {"r²SCAN": -6.37, "r²SCAN+rVV10": -6.76, "PBEsol": -6.04, "HSE06": -5.77, "DD-PBE0": -5.77}, "r²SCAN_lowest_sites": {"cell 1": {"from_its_crystal_eV": -3.93, "charge_correction_in_that_eV": 0.29, "film's_bonds_changed": {"broken": {"Ge–S": 1}}, "neighbours_Å": "S 3.13, S 3.16, S 3.19, S 3.31, S 3.40, S 3.43, S 3.51", "guest's_Bader_charge_e": 1.58, "cell's_moment_μB": 1.0, "guest's_Hirshfeld_moment_μB": 0.01, "atoms_within_3.6_Å_of_the_guest_xyz": "S -1.52 0.43 2.71; S 2.26 1.61 1.51; S 2.52 -1.53 -1.21; S -0.75 -1.80 -2.67; S 1.20 1.27 -2.92; S 1.47 -2.38 1.99; S -1.91 -2.75 1.04"}, "cell 2": {"from_its_crystal_eV": -4.78, "charge_correction_in_that_eV": 0.21, "film's_bonds_changed": {"broken": {"S–S": 1}, "made": {"Ge–S": 1}}, "neighbours_Å": "S 3.06, S 3.28, S 3.33, S 3.42, S 3.48, S 3.49, S 3.52, S 3.55, S 3.66", "guest's_Bader_charge_e": 1.56, "cell's_moment_μB": 1.0, "atoms_within_3.6_Å_of_the_guest_xyz": "S -1.83 -1.98 -1.45; S 1.35 -2.78 1.11; S -0.21 1.20 -3.11; S -2.71 -0.10 2.08; S 1.21 3.23 -0.44; S 3.45 -0.22 -0.49; S 1.73 -1.91 -2.38; S -2.36 2.59 -0.54"}}}, "+2": {"mean_from_its_crystal_eV": {"r²SCAN": -3.87, "r²SCAN+rVV10": -4.09, "PBEsol": -3.64}, "mean_from_the_free_atom_eV": {"r²SCAN": -5.89, "r²SCAN+rVV10": -6.28, "PBEsol": -5.76, "HSE06": -5.41, "DD-PBE0": -5.41}, "r²SCAN_lowest_sites": {"cell 1": {"from_its_crystal_eV": -3.29, "charge_correction_in_that_eV": 0.96, "film's_bonds_changed": "none", "neighbours_Å": "S 3.19, S 3.24, S 3.26, S 3.32, S 3.35, S 3.39, S 3.41, S 3.57", "guest's_Bader_charge_e": 1.6, "cell's_moment_μB": 0, "atoms_within_3.6_Å_of_the_guest_xyz": "S -0.89 -0.74 2.98; S 2.52 0.63 1.94; S 1.66 0.31 -2.79; S 0.17 3.08 -1.23; S -3.13 0.95 0.71; S -0.34 2.38 2.40; S 2.09 -2.70 -0.05; S -0.47 -2.63 -2.36"}, "cell 2": {"from_its_crystal_eV": -4.45, "charge_correction_in_that_eV": 0.62, "film's_bonds_changed": {"broken": {"S–S": 1}, "made": {"Ge–S": 2}}, "neighbours_Å": "S 3.06, S 3.29, S 3.34, S 3.39, S 3.40, S 3.41, S 3.41, S 3.44, S 3.71", "guest's_Bader_charge_e": 1.57, "cell's_moment_μB": 0, "atoms_within_3.6_Å_of_the_guest_xyz": "S -1.65 -2.13 -1.44; S 1.07 -2.93 1.05; S -2.85 -0.27 1.73; S -0.21 0.84 -3.28; S 1.11 3.13 -0.76; S 0.01 0.16 3.40; S -2.43 2.25 -0.82; S 3.15 -0.89 -1.05"}}}}, "doubts": ["Some of these results are doubtful; see the notes after them."], "notes_on_the_results": {"doubts": ["No lower charge than the stablest was tried.", "At charge 0 in cell 1, the guest binds to or undoes a flaw of the cell's own (Ge with 2 bonds), which may hold some of the charge, and may be rarer in a real film.", "At charge 0 in cell 2, the guest binds to or undoes a flaw of the cell's own (Ge with 3 bonds), which may hold some of the charge, and may be rarer in a real film.", "At charge +1 in cell 1, the guest binds to or undoes a flaw of the cell's own (Ge with 2 bonds), which may hold some of the charge, and may be rarer in a real film.", "At charge +1 in cell 2, in r²SCAN, r²SCAN+rVV10 and PBEsol, a hole lies in the film, or in a new bond between its anions.", "At charge +1 in cell 2, in HSE06 and DD-PBE0, much of the spin lies in the film, away from the guest.", "At charge +1 in cell 2, the guest binds to or undoes a flaw of the cell's own (Ge with 3 bonds), which may hold some of the charge, and may be rarer in a real film.", "At charge +2 in cell 2, the guest binds to or undoes a flaw of the cell's own (Ge with 3 bonds), which may hold some of the charge, and may be rarer in a real film."]}, "run_times": ["the guest's starting places, by geometry alone, 2 runs: 8 to 10 s each on 4 vCPUs (AMD EPYC, AMD EPYC 9755).", "relaxations with a learned potential, and not DFT, 12 runs (103 atoms): 3 to 43 s each on one shared H100.", "relaxations at each charge, in r²SCAN at the searches' cutoff, in our DFT code (103 atoms): 71 s on one H200.", "single points in r²SCAN, then r²SCAN+rVV10, then PBEsol, with the search for lower states, in our DFT code, 8 runs (102 to 103 atoms): 80 to 603 s each on 8 vCPUs (AMD EPYC, AMD EPYC 9755).", "single points in HSE06, then DD-PBE0, with the search for lower states, in our DFT code, 2 runs (102 atoms): 15 to 22 s each on one H200.", "single points in HSE06, then DD-PBE0, with the search for lower states, in our DFT code, 6 runs (103 atoms): 17 to 47 s each on one H100.", "relaxations of the film with the guest taken out, in r²SCAN at the searches' cutoff, in our DFT code, 2 runs (102 atoms): 404 to 572 s each on 4 vCPUs (AMD EPYC 9755).", "single points in r²SCAN, with the search for lower states, in our DFT code, 2 runs (102 atoms): 243 to 282 s each on 8 vCPUs (AMD EPYC 9755).", "relaxations at each charge, in r²SCAN at the searches' cutoff, in our DFT code (103 atoms): 51 s on one H100.", "the free atom in r²SCAN, in our DFT code (1 atoms): 441 s on 8 vCPUs (AMD EPYC).", "the free atom in r²SCAN+rVV10, in our DFT code (1 atoms): 303 s on 8 vCPUs (AMD EPYC).", "the free atom in PBEsol, in our DFT code (1 atoms): 15 s on 8 vCPUs (AMD EPYC).", "the free atom in HSE06, in our DFT code (1 atoms): 33 s on 8 vCPUs (AMD EPYC).", "the free atom in DD-PBE0, in our DFT code (1 atoms): 52 s on 8 vCPUs (AMD EPYC).", "the guest's own crystal, relaxed in r²SCAN, in our DFT code (1 atoms): 53 s on 8 vCPUs (AMD EPYC).", "the guest's own crystal, relaxed in r²SCAN+rVV10, in our DFT code (1 atoms): 241 s on 8 vCPUs (AMD EPYC).", "the guest's own crystal, relaxed in PBEsol, in our DFT code (1 atoms): 17 s on 8 vCPUs (AMD EPYC)."]}